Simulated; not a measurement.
{"formula": "BaCdCoF6", "space_group": "P-31c", "property": "refractive index and optical absorption", "method": {"name": "r²SCAN+U by independent particles, moved to HSE06's gap, without excitons, local fields, phonons or spin–orbit coupling", "program": "dft", "known_error": "We have no test on magnets, and in our tests on 54 other crystals with direct gaps over 1.2 eV, it missed the refractive index measured below the gap by 3% on average."}, "notes": ["In a magnet one shift for all transitions is crude, and those within an ion's own shell, which colour many such crystals, are missing.", "The onsets share the error of HSE06's gap. In our tests on 44 magnetic insulators of 3d metals, HSE06 missed the measured gap, mostly an edge of absorption, by 0.7 eV on average, and was usually too wide.", "The remaining notes are on the crystal's structure and ground state.", "In our tests on five chlorides and bromides, the gap in r²SCAN with a U was up to 1.5 eV too narrow. We have tested no fluoride, whose gap may be several eV too narrow.", "r²SCAN+U can choose the wrong magnetic order, or give one to a crystal that really has none."], "caution": "Some of these results are doubtful; see the notes after them.", "values": {"refractive_index_at_long_wavelengths": 1.49, "electronic_permittivity": 2.23, "refractive_index_at_589_nm": 1.5, "refractive_index_at_589_nm_by_polarisation": {"across c": 1.51, "along c": 1.49}, "birefringence_at_long_wavelengths": 0.013, "birefringence_at_589_nm": 0.014, "abbe_number": 69, "onset_of_direct_absorption_at_1_per_μm_eV": 5.84, "onset_above_band_gap_eV": 1.53, "onset_of_direct_absorption_at_10_per_μm_eV": 7.66, "direct_absorption_at_589_nm_per_μm": 0, "efficiency_of_an_ideal_solar_cell_0.5_μm_thick_by_direct_absorption_percent": 0.0}, "structure": {"cell": {"a": 5.664, "c": 10.966}, "sites": [["Ba", "2b", 0, 0, 0], ["Cd", "2c", "1/3", "2/3", 0.25], ["Co", "2d", "2/3", "1/3", 0.25], ["F", "12i", 0.0237, 0.3762, 0.6457]], "relaxed_in": "r²SCAN+U (U = 2.3 eV on Co)", "starting_structure": "a calculated one from the Alexandria database"}, "ground_state": {"method": "r²SCAN+U", "program": "dft", "energy_above_hull_meV_per_atom": 52, "magnetic_order": "ferromagnetic", "kind_of_order_is_decided_in_this_method": false}, "notes_on_the_results": {"notes": ["Every transition is moved up by 0.85 eV, which makes the least direct gap 4.38 eV, as in HSE06. The band gap in HSE06 is 4.31 eV, and without a phonon or the flip of a spin nothing is absorbed between the two.", "The transition across r²SCAN+U's least direct gap, at Γ, is forbidden or nearly so: its Kane energy 2|p|²/m is under 0.01 eV. The first transition at that point whose mean Kane energy is 1 eV or more lies 2.86 eV higher.", "Direct absorption that is under 1 per μm, but can still matter in a thick piece, begins at the least direct gap of 4.38 eV.", "Some polarisation reaches 1 per μm at 5.82 eV, but from 5.95 to 6.16 eV none does, and only at 6.85 eV do they all. By axis, it is first reached at 5.82 eV across c and 6.85 eV along c. In between, the strongest absorption falls back to 0.56 per μm, at 6.00 eV.", "Up to 11 eV, the mean ε₂, smoothed by 0.1 eV, has a peak of 1.8 at 9.0 eV.", "A weaker band lies below the main absorption, and the onset at 1 per μm may be either's.", "The remaining notes are on the crystal's structure and ground state.", "The magnetic order is undecided, since the lowest states are too close to rank with confidence."]}, "run_times": {"this_property": ["HSE06 single point with band energies (18 atoms, 32 k-points, bands at 1 k-point, spin-polarised): 65 s on 16 vCPUs (Intel Xeon).", "r²SCAN+U single point with independent-particle optics (18 atoms, 196 k-points, 174 bands, k·p interpolation between the k-points, spin-polarised): 42 s on 16 vCPUs (AMD EPYC).", "r²SCAN+U single point with independent-particle optics (18 atoms, 196 k-points, 1 k-point for the optics, 54 empty bands, spin-polarised): 59 s on 16 vCPUs (Intel Xeon).", "Together these used 44 vCPU-minutes."]}}